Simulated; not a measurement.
{"formula": "Zr2BBr2", "space_group": "R-3m", "property": "orbital make-up of the electronic states", "method": {"name": "r²SCAN+rVV10, with Löwdin's projections of the states", "program": "our DFT code", "known_error": "In our tests on 61 crystals, our DFT code and VASP agreed within 0.05 eV on a centre and 1 point on a share nine times in ten, but another choice of orbitals often changes a share by 10 to 60% of itself, and typically moves a centre by 0.1 eV, or by 0.3 for an early metal's d and 0.7 for a metal's p."}, "notes": ["Our DFT code projects the states on free atoms' orbitals, made orthogonal by Löwdin's method, and our own script averages over energy, so counts and shares are approximate.", "A shell's centre is the mean energy of the middle 80% of its filled states, over all its element's atoms, and its marks are the means around their 10% and 90% points. Its count includes its share of the bonds, so a formally empty shell has one too.", "Energies are from the Fermi level, and states are counted down to −17 eV. A shell may have gaps between its marks, so its centre is a mean and needn't be a level. Weight in a distant band can pull a mark far out, and the centre too.", "Densities of states are of both spins, and are converged to about 5%, except beside narrow peaks and in dips. Those at the Fermi level are averaged over about 0.1 eV, so beside a steep edge they take in its tail.", "The rest of the states lies in shells that aren't named, such as most elements' outer s, or in no orbital, as between the atoms. Most metals' empty p shells aren't projected on, so their neighbours' counts and shares take in part of that weight.", "These states are calculated without spin–orbit coupling, which would split Br 4p."], "values": {"filled_shells": {"Zr 4d": {"electrons_per_atom": 2.8, "centre_eV": -2.88, "lower_mark_eV": -6.6, "upper_mark_eV": -0.8}, "B 2p": {"electrons_per_atom": 2.7, "centre_eV": -1.96, "lower_mark_eV": -3.5, "upper_mark_eV": -1.2}, "Br 4p": {"electrons_per_atom": 5.3, "centre_eV": -4.79, "lower_mark_eV": -6.1, "upper_mark_eV": -3.3}}, "states_at_the_fermi_level_per_eV_per_atom": 0.24, "mean_states_per_eV_per_atom_in_ranges_from_the_fermi_level": {"−1.5 to 0 eV": 0.29, "−0.3 to 0 eV": 0.23, "0 to 0.3 eV": 0.3, "0 to 1.5 eV": 0.29}, "shares_at_the_fermi_level_percent": {"Zr 4d": 78, "B 2p": 10, "Br 4p": 10, "the rest": 2}, "states_at_the_fermi_level_per_eV_per_atom_of_its_element": {"Zr 4d": 0.47, "B 2p": 0.12, "Br 4p": 0.058}}, "structure": {"cell": {"a": 3.568, "c": 28.635}, "sites": [["Zr", "6c", 0, 0, 0.3776], ["B", "3a", 0, 0, 0], ["Br", "6c", 0, 0, 0.2231]], "relaxed_in": "r²SCAN+rVV10", "starting_structure": "a calculated one from the Alexandria database"}, "ground_state": {"method": "r²SCAN+rVV10", "program": "our DFT code", "energy_above_hull_meV_per_atom": 0, "magnetic_order": "none"}, "notes_on_the_results": {"notes": ["Within 1.5 eV of the Fermi level the density of states, per eV and atom and averaged over about 0.1 eV, is highest (0.98) at the lower end of that range. Within 1.5 eV of the Fermi level it is lowest (0.15) at −0.85 eV."]}, "run_times": {"this_property": ["Our DFT code, r²SCAN+rVV10 single point with density of states (5 atoms, 12×12×12 k-mesh, 21×21×21 k-mesh for the density of states): 18 s on 16 vCPUs (Intel Xeon)."]}}